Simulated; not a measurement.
{"formula": "YScCuZn", "space_group": "F-43m", "property": "plasma frequency and Fermi velocity", "method": {"name": "r²SCAN", "program": "The DFT code and BoltzTraP2 26.3.1", "known_error": "In our tests on 28 metals, its plasma frequencies missed the measured ones by 13% in the median and were mostly too high, most of all in the magnets Fe and FeSn, at 1.7 and 2.6 times the measured."}, "notes": ["BoltzTraP2 interpolated the bands from 220 irreducible k-points. The sums over the Fermi surface are at 300 K, without spin–orbit coupling. The plasma frequency is Drude's, unscreened. All electrons are taken to have one mean free path λ, which isn't calculated. Correlations that make electrons heavier are left out."], "structure": {"cell": {"a": 6.813}, "sites": [["Y", "4a", 0, 0, 0], ["Sc", "4b", 0.5, 0.5, 0.5], ["Cu", "4c", 0.25, 0.25, 0.25], ["Zn", "4d", 0.75, 0.75, 0.75]], "relaxed_in": "r²SCAN", "starting_structure": "a calculated one from the Alexandria database"}, "values": {"plasma_frequency_eV": 4.61, "rms_fermi_velocity_1e5_m_per_s": 4.71, "resistivity_times_mean_free_path_1e-16_ohm_m2": 11.3}, "ground_state": {"method": "r²SCAN", "program": "dft", "energy_above_hull_meV_per_atom": 39, "magnetic_order": "none"}, "notes_on_the_results": {"notes": ["On their own k-mesh, these sums have 0.73 states per eV and atom at the Fermi level."]}, "run_times": {"this_property": ["r²SCAN single point with band energies, 5 runs (4 atoms, 8×8×8 k-mesh): from 6 s (bands at 45 k-points) to 17 s (bands at 320 k-points) on 4 vCPUs (AMD EPYC), summing to 58 s.", "BoltzTraP2, band interpolation and Boltzmann transport, 3 runs (4 atoms, 4 bands): from 5 s (45 irreducible k-points) to 8 s (220 irreducible k-points) on 4 vCPUs (AMD EPYC), summing to 18 s.", "Together these used 5.1 vCPU-minutes."]}}